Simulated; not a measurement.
{"formula": "Be4Si2O7(OH)2", "space_group": "Cmc2_1", "property": "relaxed structure and ground state", "method": {"name": "BEEF-vdW", "program": "VASP 6.6.1", "in_general": "The crystal is relaxed with density functional theory in VASP, a plane-wave PAW code, using BEEF-vdW, a nonlocal van der Waals functional that was trained on molecules, solids and surfaces, with spin. DFT starts from a learned potential's guess (PET-MAD or PET-OMat) where that lies near the starting structure, and from the starting structure too where the guess goes far. A few collinear magnetic orders are tried wherever a moment survives, and the relaxation keeps the starting symmetry unless such an order lowers it. All this is at 0 K, for perfectly ordered crystals, without zero-point energy, spin–orbit coupling or a Hubbard U. VASP gives the energies, forces and stresses, and our own optimiser moves the atoms and the cell, with the stress corrected for the finite cutoff."}, "structure": {"cell": {"a": 8.823, "b": 15.489, "c": 4.632}, "sites": [["Be", "8b", 0.1742, 0.0519, 0], ["Be", "8b", 0.1744, 0.2803, 0.4952], ["H", "4a", 0, 0.1302, 0.8011], ["H", "4a", 0, 0.2018, 0.2885], ["Si", "8b", 0.1749, 0.3852, 0.997], ["O", "4a", 0, 0.0855, 0.9455], ["O", "4a", 0, 0.246, 0.4351], ["O", "4a", 0, 0.4139, 0.9386], ["O", "8b", 0.2083, 0.2912, 0.8443], ["O", "8b", 0.2124, 0.043, 0.3492], ["O", "8b", 0.2117, 0.3754, 0.3423]], "relaxed_in": "BEEF-vdW", "starting_structure": "a measured one from the Crystallography Open Database", "before_relaxation": {"space_group": "Cmc2_1", "cell": {"a": 8.713, "b": 15.268, "c": 4.568}, "sites": [["Be", "8b", 0.1726, 0.0525, 0], ["Be", "8b", 0.1736, 0.2798, 0.4947], ["H", "4a", 0, 0.1325, 0.7968], ["H", "4a", 0, 0.2006, 0.2641], ["Si", "8b", 0.1749, 0.3859, 0.9978], ["O", "4a", 0, 0.0876, 0.9416], ["O", "4a", 0, 0.2447, 0.4315], ["O", "4a", 0, 0.4153, 0.9354], ["O", "8b", 0.2062, 0.2909, 0.845], ["O", "8b", 0.2095, 0.043, 0.3503], ["O", "8b", 0.2101, 0.3757, 0.3438]]}}, "values": {"volume_Å3_per_atom": 9.31, "density_g_per_cm3": 2.5, "formation_energy_eV_per_atom": -2.465, "band_gap_eV": 5.98, "least_direct_gap_eV": 6.12, "magnetic_order": "none"}, "measured": ["Measured at an unlisted temperature: a = 8.713 Å, b = 15.268 Å and c = 4.568 Å (Downs and Ross, American Mineralogist 72, 979, 1987; COD 9001104). The relaxed volume is 4.2% larger. In the measured cell, the relaxed fractional coordinates put every atom but H within 0.04 Å of its measured place, and every H within 0.12 Å. A measured place of H is often rough, above all where it was found with X-rays, which hardly see H and put it too near the atom that it is bonded to."], "notes_on_the_results": {"notes": ["Relaxed Be₄Si₂O₇(OH)₂: space group Cmc2_1, 34 atoms in the primitive cell, 9.31 Å³ per atom, 2.50 g/cm³", "Neighbours: Be1 and Be2 have 4 O at 1.64 to 1.68 Å [BeO₄ tetrahedron, angles 106 to 114°]. H1 and H2 have 1 O at 0.96 Å, and face 1 O at 2.40 to 2.47 Å (O–H···O 177 to 179°). Si has 4 O (1 at 1.63, 2 at 1.64 and 1 at 1.65 Å) [SiO₄ tetrahedron]. O1 and O2 have 1 H at 0.96 Å and 2 Be at 1.64 to 1.65 Å (Be–O–Be 137 to 139°). O3 has 2 Si at 1.63 Å (143° apart). O4, O5 and O6 have 1 Si at 1.64 to 1.65 Å and 2 Be at 1.65 to 1.68 Å. The shortest Be–Be distance is 2.82 Å, Be–Si 2.82 Å and Si–Si 3.09 Å.", "Formation energy: −2.465 eV per atom, from hcp Be (space group P6_3/mmc), H₂ molecules, Si (space group Fd-3m) and O₂ molecules.", "Magnetism: no moments survive from a start with parallel spins.", "Band gap (BEEF-vdW): 5.98 eV, indirect, from a point near k = (0.51, 0.16, 0.39) to Γ. The least direct gap is 6.12 eV, at Γ. Here k is in the reciprocal axes of the conventional cell."]}, "run_times": {"this_calculation": ["The learned potential PET-MAD, first guess at the structure, which DFT may not use (34 atoms): 13 s on 4 vCPUs (AMD EPYC).", "VASP, BEEF-vdW single point, 2 runs (34 atoms): 92 s (16 k-points, spin-polarised, light settings) and 2.1 min (64 k-points) on 32 vCPUs (AMD EPYC).", "The learned potential PET-OMat, finite-difference Hessian to precondition DFT's relaxation (34 atoms): 15 s on 4 vCPUs (AMD EPYC).", "VASP, BEEF-vdW relaxation (34 atoms, 16 k-points, 4 steps): 3.0 min on 32 vCPUs (AMD EPYC).", "VASP, BEEF-vdW single point with band energies (34 atoms, 32 k-points, bands at 77 k-points): 5.0 min on 32 vCPUs (AMD EPYC).", "Together these used 6.3 vCPU-hours."]}}